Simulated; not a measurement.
{"formula": "HfZr3Zn4", "space_group": "P4/mmm", "property": "relaxed structure and formation energy", "method": {"name": "r²SCAN", "program": "dft", "known_error": "On alloys and other crystals with few anions or none in our tests, it missed measured formation enthalpies by 0.05 eV per atom and volumes by 1.5% on average. Its competing phases and elements may have used any of our builds. Put on one zero, their energies agreed within 0.13 meV per atom in nine of ten, but about one magnetic run in fifty ended in another state."}, "notes": ["A learned potential took the relaxation's first steps, and DFT finished it. No distortion of lower symmetry was looked for, except any that an order of spins or orbitals brings, so the crystal may be unstable against one.", "The values with spin–orbit coupling rest on a further run, with no atom moved. All the others leave it out.", "The hull is built from a list of measured and predicted phases of these elements, in the same method. Most of those were relaxed by a learned potential and then loosely by DFT, which in a few left the potential's cell as it was.", "In our tests the cohesive energies of 22 transition metals missed by 0.4 eV per atom on average, and a compound carries its elements' errors in proportion.", "The states at the Fermi level are averaged over about 0.1 eV.", "A label such as Zr1 counts that element's sites, in the structure's order.", "The formation energy is relative to hcp Hf, ω-Zr (lower in r²SCAN than its usual form) and hcp Zn.", "Our list of phases has no other structure of this formula, so none was compared."], "values": {"formation_energy_eV_per_atom": -0.301, "energy_above_hull_meV_per_atom": 8, "cohesive_energy_eV_per_atom": 3.97, "band_gap_eV": 0.0, "states_at_fermi_level_per_eV_per_atom": 0.17, "unenhanced_sommerfeld_coefficient_mJ_per_K2_per_mol_of_atoms": 0.4, "density_g_per_cm3": 8.16, "volume_Å3_per_atom": 18.16, "magnetic_order": "none", "formation_energy_with_spin_orbit_eV_per_atom": -0.302, "band_gap_with_spin_orbit_eV": 0.0, "states_at_fermi_level_with_spin_orbit_per_eV_per_atom": 0.17, "dimensions_of_bonding": 3, "is_polar": false, "nearest_neighbours_Å": {"Hf–Zn": 2.84, "Zr–Zn": 2.87}, "neighbours": {"Hf": "8 Zn at 2.84 Å, 2 Zr at 3.29 Å and 4 Hf at 3.31 Å", "Zr1": "8 Zn at 2.87 Å and 6 Zr (4 at 3.31 and 2 at 3.34 Å)", "Zr2": "8 Zn (4 at 2.88 and 4 at 2.89 Å), 1 Hf at 3.29 Å and 5 Zr (4 at 3.31 and 1 at 3.34 Å)", "Zn1": "4 Hf at 2.84 Å, 4 Zr at 2.89 Å and 6 Zn (1 at 3.20, 4 at 3.31 and 1 at 3.37 Å)", "Zn2": "8 Zr (4 at 2.87 and 4 at 2.88 Å) and 6 Zn (4 at 3.31, 1 at 3.33 and 1 at 3.37 Å)"}, "lowest_mixture_of_other_formulas": [{"formula": "ZrZn", "space_group": "Pm-3m", "share_of_atoms": 0.625, "formation_energy_eV_per_atom": -0.322, "structure_is_from": "the Materials Project"}, {"formula": "Hf2Zn", "space_group": "I4/mmm", "share_of_atoms": 0.188, "formation_energy_eV_per_atom": -0.202, "structure_is_from": "the Materials Project"}, {"formula": "ZrZn2", "space_group": "Fd-3m", "share_of_atoms": 0.188, "formation_energy_eV_per_atom": -0.374, "structure_is_from": "the Materials Project"}], "energy_above_that_mixture_meV_per_atom": 8}, "structure": {"cell": {"a": 3.309, "c": 13.267}, "sites": [["Hf", "1a", 0, 0, 0], ["Zr", "1b", 0, 0, 0.5], ["Zr", "2g", 0, 0, 0.2483], ["Zn", "2h", 0.5, 0.5, 0.1207], ["Zn", "2h", 0.5, 0.5, 0.3743]], "relaxed_in": "r²SCAN", "before_relaxation": {"source": "a calculated one from the Alexandria database", "space_group": "P4/mmm", "cell": {"a": 3.33, "c": 13.348}, "sites": [["Hf", "1a", 0, 0, 0], ["Zr", "1b", 0, 0, 0.5], ["Zr", "2g", 0, 0, 0.2484], ["Zn", "2h", 0.5, 0.5, 0.121], ["Zn", "2h", 0.5, 0.5, 0.3743]]}}, "notes_on_the_results": {"notes": ["The relaxed crystal is itself among the listed phases, one from Alexandria.", "No lower state came from starting with parallel spins.", "It has no gap, as the valence and conduction bands overlap, by at least 0.64 eV.", "With spin–orbit coupling it has no gap, as the valence and conduction bands overlap by at least 0.52 eV. Without it there is none, as they overlap by at least 0.64 eV. The two overlaps come from different k-points, so a change in them needn't all be the coupling's."]}, "run_times": {"relaxation_and_ground_state": ["The learned potential PET-MAD, first guess at the structure, which DFT may not use (8 atoms): 15 s on 4 vCPUs (AMD EPYC).", "r²SCAN single point, 5 runs (8 atoms): from 8 s (256 k-points, light settings) to 17 s (676 k-points) on 4 vCPUs (AMD EPYC), summing to 63 s.", "r²SCAN relaxation (8 atoms, 256 k-points, 4 steps): 16 s on 4 vCPUs (AMD EPYC).", "r²SCAN single point with band energies, 3 runs (8 atoms, 288 k-points): from 10 s (bands at 21 k-points) to 27 s (bands at 169 k-points) on 4 vCPUs (AMD EPYC), summing to 48 s.", "r²SCAN single point with band energies (8 atoms, 288 k-points, bands at 474 k-points): 12 s on 16 vCPUs (AMD EPYC).", "r²SCAN single point with density of states (8 atoms, 144 k-points, 1,152-point k-mesh for the density of states): 20 s on 4 vCPUs (AMD EPYC).", "r²SCAN+SOC single point with density of states (8 atoms, 144 k-points, 1,152-point k-mesh for the density of states): 20 s on 16 vCPUs (AMD EPYC).", "r²SCAN+SOC single point with band energies (8 atoms, 144 k-points, bands at 11 k-points): 29 s on 4 vCPUs (AMD EPYC).", "Together these used 21 vCPU-minutes."]}}